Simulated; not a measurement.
{"formula": "Mg2NiPd9", "space_group": "P4/mmm", "property": "orbital make-up of the electronic states", "method": {"name": "r²SCAN, with Löwdin's projections of the states", "program": "our DFT code", "known_error": "In our tests on 61 crystals, our DFT code and VASP agreed within 0.05 eV on a centre and 1 point on a share nine times in ten, but another choice of orbitals often changes a share by 10 to 60% of itself, and typically moves a centre by 0.1 eV, or by 0.3 for an early metal's d and 0.7 for a metal's p."}, "notes": ["Our DFT code projects the states on free atoms' orbitals, made orthogonal by Löwdin's method, and our own script averages over energy, so counts and shares are approximate.", "A shell's centre is the mean energy of the middle 80% of its filled states, over all its element's atoms, and its marks are the means around their 10% and 90% points. Its count includes its share of the bonds, so a formally empty shell has one too.", "Energies are from the Fermi level, and states are counted down to −12 eV. A shell may have gaps between its marks, so its centre is a mean and needn't be a level. Weight in a distant band can pull a mark far out, and the centre too.", "Densities of states are of both spins, and are converged to about 5%, except beside narrow peaks and in dips. Those at the Fermi level are averaged over about 0.1 eV, so beside a steep edge they take in its tail.", "The rest of the states lies in shells that aren't named, such as most elements' outer s, or in no orbital, as between the atoms. Most metals' empty p shells aren't projected on, so their neighbours' counts and shares take in part of that weight.", "The remaining notes are on the crystal's structure and ground state.", "r²SCAN can give a metal moments that are too large, or that the real one lacks, and can choose the wrong order."], "values": {"filled_shells": {"Ni 3d": {"electrons_per_atom": 8.7, "centre_eV": -1.92, "lower_mark_eV": -3.9, "upper_mark_eV": -0.5}, "Pd 4d": {"electrons_per_atom": 9.4, "centre_eV": -2.67, "lower_mark_eV": -4.5, "upper_mark_eV": -0.8}}, "mean_states_per_eV_per_atom_in_ranges_from_the_fermi_level": {"−1.5 to 0 eV": 1.47, "−0.3 to 0 eV": 1.11, "0 to 0.3 eV": 0.87, "0 to 1.5 eV": 0.4}, "shares_at_the_fermi_level_percent": {"Pd 4d": 76, "Ni 3d": 13, "the rest": 11}}, "structure": {"cell": {"a": 3.895, "c": 11.694}, "sites": [["Mg", "2g", 0, 0, 0.3308], ["Ni", "1a", 0, 0, 0], ["Pd", "1c", 0.5, 0.5, 0], ["Pd", "2e", 0, 0.5, 0.5], ["Pd", "2h", 0.5, 0.5, 0.3294], ["Pd", "4i", 0, 0.5, 0.1589]], "relaxed_in": "r²SCAN", "starting_structure": "a calculated one from the Alexandria database"}, "ground_state": {"method": "r²SCAN", "program": "our DFT code", "energy_above_hull_meV_per_atom": 31, "magnetic_order": "ferromagnetic"}, "notes_on_the_results": {"notes": ["Within 1.5 eV of the Fermi level the density of states, per eV and atom and averaged over about 0.1 eV, is highest (2.39) at the lower end of that range. Within 1.5 eV of the Fermi level it is lowest (0.18) at the upper end of that range."]}, "run_times": {"this_property": ["Our DFT code, r²SCAN single point with density of states (12 atoms, 243 k-points, 1,734-point k-mesh for the density of states, spin-polarised): 47 s on 16 vCPUs (AMD EPYC)."]}}